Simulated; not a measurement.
{"formula": "Rh3Pt7", "space_group": "C2/m", "property": "magnetic moments under pressure", "method": {"name": "r²SCAN, from cells of slightly less and more volume with the shape and atoms relaxed, at 0 K", "program": "dft", "known_error": "In our tests of r²SCAN on three strongly magnetic metals, the net moment's fall with pressure was within 12% of the measured one in two of them, but three times too small in YFe₂, and in 29 crystals whose d ln m/d ln V was 1 or more, another meta-GGA found no magnetic order in half, and typically differed by a factor of two in the rest."}, "notes": ["The values leave out spin–orbit coupling.", "The remaining notes are on the crystal's structure and ground state.", "The magnetic orders were compared without spin–orbit coupling, which is strong on Rh, and can change which is lowest.", "r²SCAN can give a metal moments that are too large, or that the real one lacks, and can choose the wrong order."], "values": {"log_moment_slope_with_log_volume": 7.39, "hydrostatic_bulk_modulus_GPa": 240}, "structure": {"cell": {"a": 14.11, "b": 3.898, "c": 5.53, "beta": 101.17}, "sites": [["Rh", "2a", 0, 0, 0], ["Rh", "4i", 0.2022, 0, 0.5992], ["Pt", "2c", 0, 0, 0.5], ["Pt", "4i", 0.1997, 0, 0.1007], ["Pt", "4i", 0.3986, 0, 0.6989], ["Pt", "4i", 0.4007, 0, 0.2009]], "relaxed_in": "r²SCAN", "starting_structure": "a calculated one from the Alexandria database"}, "ground_state": {"method": "r²SCAN", "program": "dft", "energy_above_hull_meV_per_atom": 8, "magnetic_order": "ferromagnetic"}, "notes_on_the_results": {"notes": ["With 2% less and more volume (steps of 0.02 in ln V), and the shape and atoms relaxed, in the same magnetic order, the pressure changes by +5.06 and −4.54 GPa, which is a bulk modulus of 240 GPa. Each 1% of volume changes a by 0.35%, b by 0.30% and c by 0.34%, and the angles too.", "The integral of the spin density's size, which is 0.61 μB per atom, changes by −16.19% when squeezed and by +13.37% when stretched, so d ln m/d ln V is 7.39. The net moment changes by −0.902 and +0.736 μB per formula unit."]}, "run_times": {"this_property": ["r²SCAN relaxation in a fixed cell, 9 runs (10 atoms, 648 k-points, spin-polarised): from 59 s (1 step) to 1.7 min (2 steps) on 16 vCPUs (Intel Xeon), summing to 12 min."]}}